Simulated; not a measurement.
{"formula": "C4H8Li2O8", "space_group": "P-1", "property": "electric field gradients and quadrupole couplings", "method": {"name": "r²SCAN+rVV10", "program": "dft", "known_error": "In our tests on 74 crystals, 83 quadrupole couplings of various elements lay typically 10% from the measured ones, and within 25% four times in five, though small ones can be far off."}, "notes": ["The gradients are for atoms at rest. Vzz is the tensor's principal value of largest size. A coupling is the size of eQVzz/h, for the isotope's tabulated quadrupole moment Q (Stone, IAEA, INDC(NDS)-0833, 2021). A site's number counts its element's sites in the structure's order.", "Our tests had no ²H. Where water or a CH₃, NH₃ or NH₄ group turns, a measured coupling is an average, and can be far smaller.", "The remaining notes are on the crystal's structure and ground state.", "The gap in r²SCAN+rVV10 is typically 20 to 30% too narrow, by our tests."], "caution": "Some of these results are doubtful; see the notes after them.", "structure": {"cell": {"a": 6.07, "b": 7.18, "c": 8.918, "alpha": 103.93, "beta": 91.16, "gamma": 100.55}, "sites": [["Li", "2i", 0.1472, 0.3957, 0.395], ["Li", "2i", 0.1608, 0.0025, 0.7727], ["H", "2i", 0.0984, 0.2337, 0.1085], ["H", "2i", 0.1371, 0.7062, 0.8523], ["H", "2i", 0.1344, 0.5829, 0.1282], ["H", "2i", 0.2226, 0.1633, 0.5191], ["H", "2i", 0.2565, 0.9187, 0.1267], ["H", "2i", 0.4497, 0.3071, 0.5526], ["H", "2i", 0.4684, 0.4872, 0.1985], ["H", "2i", 0.4582, 0.0728, 0.3495], ["C", "2i", 0.1028, 0.7469, 0.3566], ["C", "2i", 0.2496, 0.6754, 0.2253], ["C", "2i", 0.3807, 0.8447, 0.1669], ["C", "2i", 0.4948, 0.2369, 0.9741], ["O", "2i", 0.0096, 0.1282, 0.6586], ["O", "2i", 0.0128, 0.7554, 0.812], ["O", "2i", 0.1002, 0.6702, 0.4693], ["O", "2i", 0.2851, 0.1837, 0.9679], ["O", "2i", 0.3381, 0.2349, 0.4668], ["O", "2i", 0.3872, 0.5641, 0.2811], ["O", "2i", 0.3858, 0.6446, 0.9132], ["O", "2i", 0.4654, 0.0236, 0.7185]], "relaxed_in": "r²SCAN+rVV10", "starting_structure": "a measured one from the Crystallography Open Database"}, "values": {"sites": {"Li1": {"Vzz_1e21_V_per_m2": 0.054, "asymmetry": 0.6, "Vzz_axis": "towards a neighbouring O", "isotope": "7Li", "quadrupole_coupling_size_MHz": 0.052, "highest_NQR_line_MHz": 0.028}, "Li2": {"Vzz_1e21_V_per_m2": 0.09, "asymmetry": 0.04, "Vzz_axis": "at 85° to its shortest bond (to O)", "isotope": "7Li", "quadrupole_coupling_size_MHz": 0.087, "highest_NQR_line_MHz": 0.044}, "H1": {"Vzz_1e21_V_per_m2": 3.08, "asymmetry": 0.12, "isotope": "2H", "quadrupole_coupling_size_MHz": 0.213, "highest_NQR_line_MHz": 0.166}, "H2": {"Vzz_1e21_V_per_m2": 3.23, "asymmetry": 0.11, "isotope": "2H", "quadrupole_coupling_size_MHz": 0.223, "highest_NQR_line_MHz": 0.173}, "H3": {"Vzz_1e21_V_per_m2": 2.59, "asymmetry": 0.07, "isotope": "2H", "quadrupole_coupling_size_MHz": 0.179, "highest_NQR_line_MHz": 0.137}, "H4": {"Vzz_1e21_V_per_m2": 3.31, "asymmetry": 0.09, "isotope": "2H", "quadrupole_coupling_size_MHz": 0.229, "highest_NQR_line_MHz": 0.177}, "H5": {"Vzz_1e21_V_per_m2": 2.59, "asymmetry": 0.08, "isotope": "2H", "quadrupole_coupling_size_MHz": 0.179, "highest_NQR_line_MHz": 0.138}, "H6": {"Vzz_1e21_V_per_m2": 3.2, "asymmetry": 0.1, "isotope": "2H", "quadrupole_coupling_size_MHz": 0.221, "highest_NQR_line_MHz": 0.171}, "H7": {"Vzz_1e21_V_per_m2": 2.54, "asymmetry": 0.16, "isotope": "2H", "quadrupole_coupling_size_MHz": 0.175, "highest_NQR_line_MHz": 0.139}, "H8": {"Vzz_1e21_V_per_m2": 2.8, "asymmetry": 0.19, "isotope": "2H", "quadrupole_coupling_size_MHz": 0.193, "highest_NQR_line_MHz": 0.154}, "C1": {"Vzz_1e21_V_per_m2": 3.9, "asymmetry": 0.28}, "C2": {"Vzz_1e21_V_per_m2": 3.45, "asymmetry": 0.27}, "C3": {"Vzz_1e21_V_per_m2": 3.22, "asymmetry": 0.26}, "C4": {"Vzz_1e21_V_per_m2": 3.94, "asymmetry": 0.34}, "O1": {"Vzz_1e21_V_per_m2": -12.1, "asymmetry": 0.63, "isotope": "17O", "quadrupole_coupling_size_MHz": 7.51, "highest_NQR_line_MHz": 2.11}, "O2": {"Vzz_1e21_V_per_m2": -12.5, "asymmetry": 0.87, "isotope": "17O", "quadrupole_coupling_size_MHz": 7.75, "highest_NQR_line_MHz": 2.09}, "O3": {"Vzz_1e21_V_per_m2": -13.3, "asymmetry": 0.47, "isotope": "17O", "quadrupole_coupling_size_MHz": 8.23, "highest_NQR_line_MHz": 2.37}, "O4": {"Vzz_1e21_V_per_m2": -12.5, "asymmetry": 0.57, "isotope": "17O", "quadrupole_coupling_size_MHz": 7.76, "highest_NQR_line_MHz": 2.2}, "O5": {"Vzz_1e21_V_per_m2": -11.8, "asymmetry": 0.85, "isotope": "17O", "quadrupole_coupling_size_MHz": 7.31, "highest_NQR_line_MHz": 1.98}, "O6": {"Vzz_1e21_V_per_m2": 15.5, "asymmetry": 0.88, "isotope": "17O", "quadrupole_coupling_size_MHz": 9.6, "highest_NQR_line_MHz": 2.59}, "O7": {"Vzz_1e21_V_per_m2": -11.4, "asymmetry": 0.71, "isotope": "17O", "quadrupole_coupling_size_MHz": 7.06, "highest_NQR_line_MHz": 1.96}, "O8": {"Vzz_1e21_V_per_m2": 16.0, "asymmetry": 0.95, "isotope": "17O", "quadrupole_coupling_size_MHz": 9.9, "highest_NQR_line_MHz": 2.64}}}, "ground_state": {"method": "r²SCAN+rVV10", "program": "dft", "energy_above_hull_meV_per_atom": 91, "magnetic_order": "none"}, "notes_on_the_results": {"notes": ["Where the asymmetry is near 1, Vzz's sign and axis say little."]}, "run_times": {"this_property": ["r²SCAN+rVV10 single point with electric field gradients (44 atoms, 120 k-points): 19 s on 16 vCPUs (AMD EPYC)."]}}